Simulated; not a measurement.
{"formula": "Ta4Mn5Al", "space_group": "P4/mmm", "property": "magnetic moments under pressure", "method": {"name": "r²SCAN, from cells of slightly less and more volume with the shape and atoms relaxed, at 0 K", "program": "dft", "known_error": "In our tests of r²SCAN on three strongly magnetic metals, the net moment's fall with pressure was within 12% of the measured one in two of them, but three times too small in YFe₂, and in 29 crystals whose d ln m/d ln V was 1 or more, another meta-GGA found no magnetic order in half, and typically differed by a factor of two in the rest."}, "notes": ["The values leave out spin–orbit coupling.", "The remaining notes are on the crystal's structure and ground state.", "r²SCAN can give a metal moments that are too large, or that the real one lacks, and can choose the wrong order.", "r²SCAN's large moments on Mn made several metals' volumes over 5% too large in our tests."], "values": {"log_moment_slope_with_log_volume": 1.08, "hydrostatic_bulk_modulus_GPa": 186}, "structure": {"cell": {"a": 3.054, "c": 15.536}, "sites": [["Ta", "2g", 0, 0, 0.0975], ["Ta", "2g", 0, 0, 0.2932], ["Mn", "1c", 0.5, 0.5, 0], ["Mn", "2h", 0.5, 0.5, 0.1969], ["Mn", "2h", 0.5, 0.5, 0.4007], ["Al", "1b", 0, 0, 0.5]], "relaxed_in": "r²SCAN", "starting_structure": "a calculated one from the Alexandria database"}, "ground_state": {"method": "r²SCAN", "program": "dft", "energy_above_hull_meV_per_atom": 54, "magnetic_order": "ferromagnetic"}, "notes_on_the_results": {"notes": ["With 2% less and more volume (steps of 0.02 in ln V), and the shape and atoms relaxed, in the same magnetic order, the pressure changes by +3.86 and −3.57 GPa, which is a bulk modulus of 186 GPa. Each 1% of volume changes a by 0.28% and c by 0.43%.", "The integral of the spin density's size, which is 0.82 μB per atom, changes by −2.20% when squeezed and by +2.14% when stretched, so d ln m/d ln V is 1.08. The net moment changes by −0.090 and +0.070 μB per formula unit."]}, "run_times": {"this_property": ["r²SCAN relaxation in a fixed cell, 5 runs (10 atoms, 576 k-points, spin-polarised): from 12 s to 35 s (both of those: 3 steps) on 16 vCPUs, summing to 1.8 min."]}}